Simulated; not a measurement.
{"formula": "LiGaTe2", "space_group": "I-42d", "property": "relaxed structure and ground state", "method": {"name": "LAK", "program": "VASP 6.6.1", "in_general": "The crystal is relaxed with density functional theory in VASP, a plane-wave PAW code, using LAK, a meta-GGA functional, with spin. DFT starts from a learned potential's guess (PET-MAD or PET-OMat) where that lies near the starting structure, and from the starting structure too where the guess goes far. A few collinear magnetic orders are tried wherever a moment survives, and the relaxation keeps the starting symmetry unless such an order lowers it. All this is at 0 K, for perfectly ordered crystals, without zero-point energy, spin–orbit coupling, a Hubbard U or long-range dispersion forces. VASP gives the energies, forces and stresses, and our own optimiser moves the atoms and the cell, with the stress corrected for the finite cutoff.", "caveats": ["Spin–orbit coupling, which is left out, may narrow this gap. In our tests on 257 tellurides, pooled over methods from PBE and r²SCAN to hybrids and G₀W₀, it took 0.2 eV off the gap in the median, and up to 0.6."]}, "structure": {"cell": {"a": 6.477, "c": 12.118}, "sites": [["Li", "4a", 0, 0, 0], ["Ga", "4b", 0, 0, 0.5], ["Te", "8d", 0.2679, 0.25, 0.125]], "relaxed_in": "LAK", "starting_structure": "a calculated one from the Materials Project", "before_relaxation": {"space_group": "I-42d", "cell": {"a": 6.357, "c": 11.859}, "sites": [["Li", "4a", 0, 0, 0], ["Ga", "4b", 0, 0, 0.5], ["Te", "8d", 0.2661, 0.25, 0.125]]}}, "values": {"volume_Å3_per_atom": 31.77, "density_g_per_cm3": 4.34, "formation_energy_eV_per_atom": -0.736, "band_gap_eV": 2.14, "least_direct_gap_eV": 2.14, "magnetic_order": "none"}, "notes_on_the_results": {"notes": ["Relaxed LiGaTe₂: space group I-42d, 8 atoms in the primitive cell, 31.77 Å³ per atom, 4.34 g/cm³", "Neighbours: Li has 4 Te at 2.82 Å [LiTe₄ tetrahedron, angles 107 to 115°]. Ga has 4 Te at 2.68 Å [GaTe₄ tetrahedron]. Te has 2 Ga at 2.68 Å and 2 Li at 2.82 Å.", "Formation energy: −0.736 eV per atom, from bcc Li (space group Im-3m), α-Ga (space group Cmce) and trigonal Te (space group P3_121).", "Magnetism: no moments survive from a start with parallel spins.", "Band gap (LAK): 2.14 eV, direct, at Γ. Spin–orbit coupling, which is left out, may narrow this gap. In our tests on 257 tellurides, pooled over methods from PBE and r²SCAN to hybrids and G₀W₀, it took 0.2 eV off the gap in the median, and up to 0.6."]}, "run_times": {"this_calculation": ["VASP, LAK single point, 2 runs (8 atoms): 3.1 min (3×3×3 k-mesh, spin-polarised, light settings) and 3.2 min (75 k-points) on 4 vCPUs (Intel Xeon).", "The learned potential PET-OMat, finite-difference Hessian to precondition DFT's relaxation (8 atoms): 14 s on 4 vCPUs (Intel Xeon).", "VASP, LAK relaxation (8 atoms, 3×3×3 k-mesh, 4 steps): 4.0 min on 16 vCPUs (Intel Xeon).", "VASP, LAK single point with band energies (8 atoms, 36 k-points, bands at 57 k-points): 6.6 min on 4 vCPUs (Intel Xeon).", "Together these used 1.9 vCPU-hours."]}}